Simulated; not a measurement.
{"formula": "Mg3(AsO4)2", "space_group": "P2_1/c", "property": "Seebeck coefficient against doping and temperature", "of": {"carriers": "electrons"}, "method": {"name": "Boltzmann equation at a constant relaxation time, on r²SCAN's bands with spin–orbit coupling", "program": "The DFT code and BoltzTraP2 26.3.1", "known_error": "In our only tests with gaps over 1 eV in r²SCAN, on three oxides and TiCoSb, whose gaps reach 2.2 eV, it fell short of all 14 measured coefficients, typically by a third. Our checks add no k-points between the lines that a note describes, so a value can occasionally be off by several times what they show, above all where many bands cross near an edge, as in a supercell."}, "notes": ["Each mass is that of one parabolic band with as many electrons and the same conductivity or Seebeck coefficient.", "The values without an axis are for grains of all orientations side by side. In so low a symmetry the axes are the conductivity's principal ones, which are found anew at each doping and temperature.", "While one sign of carrier conducts, the coefficient depends on how the relaxation time changes with energy, and not on its length. The second set of values has scattering in proportion to the density of states, which in doped crystals missed measurements by more, nearly always falling short, and sometimes had the wrong sign.", "The highest power factor is sought among the dopings of 10¹⁷ to 10²¹ per cm³ that give the coefficient the carriers' own sign, and leave the Fermi level within 0.5 eV of the gap.", "Doping only moves the Fermi level in the static crystal's bands, which is crude at 10²¹ per cm³. Phonon drag and polarons are left out, and whether the crystal can be so doped or so heated isn't calculated.", "The remaining notes are on the crystal's structure and ground state.", "The gap in r²SCAN is typically 20 to 30% too narrow, by our tests."], "caution": "Some of these results are doubtful; see the notes after them.", "structure": {"cell": {"a": 5.313, "b": 8.326, "c": 9.012, "beta": 120.39}, "sites": [["Mg", "2a", 0, 0, 0], ["Mg", "4e", 0.0028, 0.1428, 0.6033], ["As", "4e", 0.349, 0.6961, 0.3054], ["O", "4e", 0.1727, 0.6244, 0.7413], ["O", "4e", 0.2014, 0.5654, 0.1403], ["O", "4e", 0.2652, 0.6474, 0.4573], ["O", "4e", 0.2899, 0.199, 0.115]], "relaxed_in": "r²SCAN", "starting_structure": "a calculated one from the Materials Project"}, "values": {"net_doping_per_cm3": [1e+18, 1e+19, 1e+20, 1e+21], "seebeck_coefficient_microvolt_per_K": {"300 K": [-394, -204, -64, null], "600 K": [-484, -289, -117, null], "900 K": [-538, -341, -159, null]}, "seebeck_coefficient_with_scattering_by_density_of_states_microvolt_per_K": {"300 K": [-349, -163, -41, null], "600 K": [-436, -243, -81, null], "900 K": [-488, -292, -115, null]}, "seebeck_coefficient_by_axis_microvolt_per_K": {"best conducting": {"300 K": [-394, -204, -64, null], "600 K": [-484, -289, -118, null], "900 K": [-538, -341, -159, null]}, "second": {"300 K": [-394, -204, -64, null], "600 K": [-484, -289, -117, null], "900 K": [-538, -341, -158, null]}, "third": {"300 K": [-394, -204, -64, null], "600 K": [-484, -289, -117, null], "900 K": [-538, -341, -159, null]}}, "conductivity_over_relaxation_time_1e18_per_ohm_m_s": {"300 K": [0.06, 0.6, 5.7, null], "600 K": [0.058, 0.58, 5.6, null], "900 K": [0.057, 0.56, 5.5, null]}, "conductivity_over_relaxation_time_by_axis_1e18_per_ohm_m_s": {"best conducting": {"300 K": [0.064, 0.64, 6.1, null], "600 K": [0.062, 0.62, 6.0, null], "900 K": [0.06, 0.6, 5.8, null]}, "second": {"300 K": [0.06, 0.59, 5.6, null], "600 K": [0.058, 0.57, 5.5, null], "900 K": [0.056, 0.56, 5.4, null]}, "third": {"300 K": [0.057, 0.56, 5.4, null], "600 K": [0.055, 0.55, 5.3, null], "900 K": [0.053, 0.53, 5.2, null]}}, "fermi_level_above_the_conduction_band_bottom_eV": {"300 K": [-0.05, 0.02, 0.16, null], "600 K": [-0.16, -0.04, 0.15, null], "900 K": [-0.29, -0.11, 0.12, null]}, "conductivity_mass_in_electron_masses": {"300 K": [0.47, 0.47, 0.49, null], "600 K": [0.48, 0.48, 0.5, null], "900 K": [0.5, 0.5, 0.52, null]}, "seebeck_mass_in_electron_masses": {"300 K": [0.46, 0.46, 0.47, null], "600 K": [0.46, 0.47, 0.47, null], "900 K": [0.47, 0.47, 0.48, null]}, "highest_power_factor_over_relaxation_time_1e10_W_per_m_K2_s": {"300 K": 2.8, "600 K": 7.8, "900 K": 14}, "doping_at_that_power_factor_per_cm3": {"300 K": 3e+19, "600 K": 8e+19, "900 K": 1e+20}, "seebeck_coefficient_at_that_power_factor_microvolt_per_K": {"300 K": -132, "600 K": -134, "900 K": -136}, "gap_of_these_bands_eV": 4.75}, "ground_state": {"method": "r²SCAN", "program": "dft", "energy_above_hull_meV_per_atom": 7, "magnetic_order": "none"}, "notes_on_the_results": {"notes": ["The bands have a gap of 4.75 eV, against a gap of 4.75 eV without spin–orbit coupling.", "Within 0.3 eV of their bottom, the conduction bands have minima at Γ (one valley).", "The sums count the calculated bands' states within 1.2 eV of the band edges, with BoltzTraP2's limit on the Fermi function's argument (fd._FD_XMAX) set to 60. For the second set, our script finds the mean squared velocity at each energy in bins of 0.005 meV, on up to eight randomly shifted k-meshes.", "BoltzTraP2 interpolated the bands from 413 k-points that symmetry leaves distinct, and misses further points near the edges by about 2 meV. The crystal's lattice planes lie up to 8.3 Å apart, so each k-point near a band edge was put on a line of 16 across the zone, at right angles to those planes. As a check, the sums were repeated with lines of half as many, and with a Fourier series that is smoother from one line to the next, each time with other random shifts. That changes the given tables of Seebeck coefficients and conductivities by 5% or less, with a coefficient's size taken as at least 86 μV/K and at most 500.", "A null Seebeck coefficient at one doping is where the Fermi level would lie over 0.5 eV beyond the gap, which wasn't calculated.", "The remaining notes are on the crystal's structure and ground state.", "The crystal lies 7 meV per atom above another structure of this formula, one from the Materials Project in space group I-4."]}, "run_times": {"this_property": ["r²SCAN+SOC single point with band energies, 3 runs (26 atoms, 36 k-points): from 38 s (bands at 103 k-points) to 58 s (bands at 42 k-points) on 16 vCPUs, summing to 2.4 min.", "r²SCAN+SOC single point with band energies, 2 runs (26 atoms, 36 k-points, bands at 136 k-points): 84 s to 1.9 min each on 16 vCPUs (Intel Xeon).", "BoltzTraP2, band interpolation and Boltzmann transport, 3 runs (26 atoms, 22 bands): from 22 s (413 irreducible k-points) to 28 s (292 irreducible k-points) on 4 vCPUs (Intel Xeon), summing to 76 s.", "BoltzTraP2, band interpolation and search for valleys (26 atoms, 22 bands, 147 irreducible k-points): 2 s on 4 vCPUs (AMD EPYC).", "Together these used 97 vCPU-minutes."]}}